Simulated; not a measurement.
{"formula": "LaYS3", "space_group": "Pnma", "property": "Bader charges", "method": {"name": "r²SCAN, with Bader's analysis of the density", "program": "our DFT code", "known_error": "In our tests on over 100 crystals, our DFT code's and VASP's mean charges of an element differed by 0.01 e in the median, and by about 0.3 e at most, in perchlorates, where our DFT code's match a calculation with all the electrons."}, "notes": ["A Bader charge is not an oxidation state: in a salt it's usually smaller, and in an alloy it also counts how the atoms share the space.", "Our own script averages the atoms' charges, and gives any maximum of the density on a bond between two like atoms of a non-metal or metalloid to those atoms.", "The remaining notes are on the crystal's structure and ground state.", "The gap in r²SCAN is typically 20 to 30% too narrow, by our tests."], "caution": "The crystal's structure or ground state is in some doubt; see the notes after the results.", "values": {"mean_charges_e": {"La": 1.92, "Y": 2.04, "S": -1.32}, "mean_basin_volumes_Å3": {"La": 20.3, "Y": 14.6, "S": 27.5}}, "structure": {"cell": {"a": 7.493, "b": 4.056, "c": 15.453}, "sites": [["La", "4c", 0.1425, 0.25, 0.1999], ["Y", "4c", 0.2716, 0.25, 0.9565], ["S", "4c", 0.0127, 0.25, 0.3961], ["S", "4c", 0.1517, 0.25, 0.7851], ["S", "4c", 0.372, 0.25, 0.5599]], "relaxed_in": "r²SCAN", "starting_structure": "a calculated one from the Alexandria database"}, "ground_state": {"method": "r²SCAN", "program": "our DFT code", "energy_above_hull_meV_per_atom": 8, "magnetic_order": "none"}, "notes_on_the_results": {"notes": ["The remaining notes are on the crystal's structure and ground state.", "The crystal lies 8 meV per atom above another structure of this formula, one from the Materials Project in space group P2_1/m."]}, "run_times": {"this_property": ["Our DFT code, r²SCAN single point with Bader charges (20 atoms, 80 k-points): 34 s on 4 vCPUs (AMD EPYC)."]}}